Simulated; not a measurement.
{"property": "adsorption energy", "adsorbate": "Htriaz", "adsorbate_name": "1,3-diisopropyltriazene", "adsorbate_formula": "C6H15N3", "surface": "α-cristobalite SiO₂(101) with 4.9 single silanols per nm²", "series": ["Adsorption of Htriaz on the metals, nitrides and oxides that meet in selective deposition, changing the surface"], "definition": "The energy of the slab with one adsorbate, less those of the relaxed clean slab and the free adsorbate, so that a negative one means binding. It has no zero-point, thermal or spin–orbit term.", "method": "Plane-wave PAW DFT, with a dipole correction and Gaussian smearing of 0.01 eV, extrapolated to none. r²SCAN+rVV10 relaxed the slabs at a cutoff of 570 eV with the Γ point. rev-vdW-DF2, RPBE-D3, HSE06-D3 and ωB97M-V are self-consistent single points on those structures, at 510 eV (570 for ωB97M-V). D3 is the dftd3 library's, with zero damping for RPBE and Becke–Johnson damping for HSE06. The free adsorbate is in a box, at Γ, relaxed from a conformer that the learned potential OrbMol chose. The DFT code's cutoffs are the middle of a smooth edge, and its single points have its search for lower electronic states. The slab's runs have no spin, and that with the adsorbate was tested for a magnetic state.", "slab": "The slab was cut from the bulk crystal, with two sheets of tetrahedra. Its lowest layers are held at the bulk's places, and their cut bonds are capped with H. Its top was annealed with the learned potential PET-MAD-S 1.6, and r²SCAN+rVV10 then chose among several forms. Its cell has 64 O, 32 Si and 16 H, and one adsorbate on one side, which is 0.61 per nm².", "search": "The learned potential PET-MAD with D3 and another learned potential proposed poses from 240 starts and 48 further moves. DFT took a few steps in 10 trials, and went on to relax 4. The search was for the whole molecule, and didn't look for its reactions, whose products may lie much lower. Starts were put in contact, so a barrier may lie between the gas and a structure here.", "known_errors": "Against 14 measured energies of small molecules on hydroxylated silica, r²SCAN+rVV10 failed our check. It missed them by 0.51 eV on average (95% of their mean), mostly binding too strongly, and changes between like cases by 0.30 eV (326%). The other methods' errors in the energies were 83% in rev-vdW-DF2, 78% in RPBE-D3, 101% in HSE06-D3 and 93% in ωB97M-V. All but one of those cases set a powder against the best site of a small patch of glass, which has deep hollows and strained Si. They leave out additions across a Si–O bond, by a rule made after the first results. On quartz, the one crystal, r²SCAN+rVV10's error was 5%. In 76 adsorptions of molecules on silicon and, less often, its oxide and nitride, mostly weak ones, the mean differences from our values corrected to CCSD(T) were 8% (0.05 eV) for r²SCAN+rVV10, 10% for rev-vdW-DF2, 12% for ωB97M-V, 15% for RPBE-D3 and 17% for HSE06-D3. In 70 random cases, two searches that were at least as thorough as this one differed by over 0.05 eV in five (by up to 1.2 eV, or about 50%), and in a sixth only one of them found a minimum with the molecule whole. So a lower structure is missed in a few per cent or more. In 25 cases, 1.3 to 2 times the area moved the energy by 0.02 eV on average (1%), and 0.19 at most. In 27 cases on nine crystalline faces, a slab half as thick again moved it by 0.01 eV on average (1%) and 0.08 at most, but on rutile TiO₂(110) the thickness moved it by up to 0.3 eV (12%).", "adsorption_energy_eV": {"r²SCAN+rVV10": -1.06, "rev-vdW-DF2": -0.99, "RPBE-D3": -0.97, "HSE06-D3": -1.08, "ωB97M-V": -1.02}, "agreement": "The 5 functionals agree on the sign. They span 0.11 eV, or 10% of r²SCAN+rVV10's value.", "log10_of_the_desorption_rate_per_s": {"about": "Only an estimate, which takes the binding energy for the barrier. Its prefactor of 1e16 per second is assumed, and could be off by two or three powers of ten. Each 0.1 eV of error in the energy is about another, and r²SCAN+rVV10 mostly binds too strongly, so the true rate is probably higher, and may lie outside the range. A reaction may come first.", "150 °C": {"r²SCAN+rVV10": 3, "range_over_the_functionals": [3, 4]}, "300 °C": {"r²SCAN+rVV10": 7, "range_over_the_functionals": [7, 7]}}, "in_r²SCAN+rVV10": {"geometry": {"about": "A bond here is a distance within 0.4 Å of the sum of two covalent radii, or 0.3 Å with H.", "binding": "No atom of it is within bonding distance of the surface. It accepts 2 hydrogen bonds.", "hydrogen_bonds_ang": [{"surface O–H···N": 1.67}, {"surface O–H···N": 1.92}], "height_of_its_lowest_C_over_the_outermost_O_ang": 1.44, "its_most_changed_bonds_free_and_adsorbed_ang": {"C–N": [[1.458, 1.473], [1.465, 1.465]], "N–N": [[1.343, 1.353], [1.247, 1.247]]}, "largest_move_in_the_slab_but_for_H_ang": {"O": 0.23}, "shortest_distance_to_its_periodic_images_ang": 5.83}, "parts_of_the_energy_eV": {"straining_the_slab": 0.25, "straining_the_adsorbate": 0.03, "between_its_periodic_images_without_the_slab": 0.0, "joining_the_two_in_those_shapes": -1.34}, "rVV10's_term_within_the_whole_eV": -0.36, "bader_charges_e": {"net_on_the_adsorbate's_atoms": 0.11, "at_its_closest_bonds_before_and_after": {"adsorbate N (which had bonds to 1 C and 1 N)": [-0.47, -0.5], "surface H (which had bonds to 1 O)": [0.62, 0.65], "adsorbate N (which had bonds to 1 C, 1 H and 1 N)": [-0.7, -0.72]}}, "dipole_of_the_free_adsorbate_debye": 1.53, "shift_of_the_vacuum_level_on_adsorption_eV": -0.59, "other_relaxed_structures": [{"binding": "No atom of it is within bonding distance of the surface. It donates 1 hydrogen bond and accepts 2 hydrogen bonds.", "energy_from_the_same_zero_eV": -1.04}], "structure": {"about": "In Å, from the slab's nearest atom, with z along the outward normal.", "cell_ang": [[12.857, 0.0, 0.0], [-2.052, 12.692, 0.0], [0.0, 0.0, 32.0]], "adsorbate": ["C -1.08 -1.46 2.95", "C -1.37 -0.07 2.39", "C -2.57 -0.08 1.45", "N -0.20 0.36 1.62", "N 0.34 1.40 2.05", "N 1.34 1.88 1.28", "C 2.29 2.74 2.00", "C 3.08 3.57 1.00", "C 3.20 1.91 2.90", "H -0.87 -2.16 2.14", "H -1.95 -1.83 3.50", "H -0.22 -1.44 3.62", "H -1.53 0.64 3.21", "H -2.76 0.91 1.04", "H -2.40 -0.77 0.62", "H -3.46 -0.41 1.99", "H 1.76 1.21 0.63", "H 1.67 3.40 2.61", "H 2.43 4.15 0.35", "H 3.74 4.25 1.53", "H 3.71 2.93 0.38", "H 3.88 2.56 3.46", "H 2.62 1.33 3.61", "H 3.80 1.23 2.30"], "nearest_atoms_of_the_slab": ["H 0.00 0.00 0.00", "H 0.32 2.97 0.07", "O 3.66 0.32 -0.41", "O 0.23 0.20 -0.95", "O 1.37 5.17 -1.80", "O 5.10 2.02 -1.81", "H 3.55 -0.64 -0.40", "H -2.48 3.21 -0.50", "O -0.29 3.57 -0.41", "O -4.02 -1.20 -1.80", "Si 3.85 1.00 -1.88", "O -3.40 3.21 -0.79", "O 2.52 1.84 -2.25", "Si 0.09 4.18 -1.86", "O -1.52 -1.05 -2.62", "O 3.89 5.37 -2.49", "O -2.86 1.15 -2.38", "Si -2.99 -0.41 -2.78", "Si 2.42 5.97 -2.74", "O 5.66 6.44 -0.80", "Si -3.67 2.54 -2.26", "Si 0.00 -0.61 -2.31"]}}, "orbital_levels_from_the_vacuum_eV": {"about": "A thin slab's edges differ from a thick crystal's, and may be those of either face. An empty level within 1.2 eV of the vacuum is left out.", "r²SCAN+rVV10": {"clean_slab_over_the_whole_zone": {"highest_filled": -8.31, "lowest_empty": -1.59}, "free_adsorbate": {"highest_filled": -5.58, "lowest_empty": -1.27}, "with_the_adsorbate_on_the_mesh": {"highest_filled": -6.3, "lowest_empty": -2.06, "shares_of_those_on_the_adsorbate": [0.89, 0.94]}}, "HSE06": {"clean_slab_over_the_whole_zone": {"highest_filled": -9.17, "lowest_empty": -1.4}, "free_adsorbate": {"highest_filled": -6.32}, "with_the_adsorbate_on_the_mesh": {"highest_filled": -7.01, "lowest_empty": -1.51, "shares_of_those_on_the_adsorbate": [0.92, 0.93]}}}, "runs_below": "They are those on the slab with its adsorbate, and any that ran out of memory. The references' had like inputs, and are left out with their warnings. The first steps were stopped after six on purpose, which the DFT code can call a failure.", "run_times": ["relaxations with a learned potential, and not DFT (136 atoms): 34 s on one shared H100.", "search for poses with the learned potential PET-MAD-S 1.6.0 and D3 (136 atoms): 2,406 s on 16 vCPUs (AMD EPYC).", "r²SCAN+rVV10 first steps from several poses in the DFT code, 3 runs (136 atoms): 229 to 1,236 s each on 8 vCPUs (AMD EPYC, Intel Xeon).", "r²SCAN+rVV10 relaxation, 4 runs (136 atoms): 329 to 505 s each on 8 vCPUs (Intel Xeon).", "run in the DFT code that needed more memory, 2 runs: 103 to 143 s each on 8 vCPUs (AMD EPYC).", "r²SCAN+rVV10 single point, 2 runs (136 atoms): 80 to 91 s each on 16 vCPUs (AMD EPYC).", "rev-vdW-DF2 and RPBE single points (136 atoms): 74 s on 8 vCPUs (AMD EPYC).", "HSE06 single point (136 atoms): 12 s on one H200.", "ωB97M-V single point (136 atoms): 21 s on one H200."]}